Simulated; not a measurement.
{"formula": "YAu2Sb", "space_group": "R3m", "property": "plasma frequency and Fermi velocity", "method": {"name": "r²SCAN", "program": "The DFT code and BoltzTraP2 26.3.1", "known_error": "In our tests on 28 metals, its plasma frequencies missed the measured ones by 13% in the median and were mostly too high, most of all in the magnets Fe and FeSn, at 1.7 and 2.6 times the measured."}, "notes": ["BoltzTraP2 interpolated the bands from 1633 irreducible k-points. The sums over the Fermi surface are at 300 K, without spin–orbit coupling. The plasma frequency is Drude's, unscreened. All electrons are taken to have one mean free path λ, which isn't calculated. Correlations that make electrons heavier are left out."], "structure": {"cell": {"a": 4.647, "c": 15.519}, "sites": [["Y", "3a", 0, 0, 0], ["Au", "3a", 0, 0, 0.2287], ["Au", "3a", 0, 0, 0.4093], ["Sb", "3a", 0, 0, 0.8023]], "relaxed_in": "r²SCAN", "starting_structure": "a calculated one from the Alexandria database"}, "values": {"plasma_frequency_eV": 2.41, "rms_fermi_velocity_1e5_m_per_s": 5.18, "resistivity_times_mean_free_path_1e-16_ohm_m2": 49.0, "lowest_plasma_frequency_eV": 2.06, "highest_plasma_frequency_eV": 2.98, "resistivity_times_mean_free_path_along_best_axis_1e-16_ohm_m2": 40.1, "resistivity_times_mean_free_path_along_worst_axis_1e-16_ohm_m2": 55.0}, "ground_state": {"method": "r²SCAN", "program": "dft", "energy_above_hull_meV_per_atom": 98, "magnetic_order": "none"}, "notes_on_the_results": {"notes": ["The plasma frequency is 2.06 eV in the ab plane and 2.98 along c, with a root mean square of 2.41. On their own k-mesh, these sums have 0.20 states per eV and atom at the Fermi level.", "The resistivity times λ is 55.0 × 10⁻¹⁶ Ω m² in the ab plane and 40.1 along c, with a harmonic mean of 49.0."]}, "run_times": {"this_property": ["r²SCAN single point with band energies, 5 runs (4 atoms, 675 k-points): from 12 s (bands at 80 k-points) to 32 s (bands at 320 k-points) on 4 vCPUs (Intel Xeon), summing to 2.0 min.", "r²SCAN single point with band energies, 2 runs (4 atoms, 675 k-points): 12 s (bands at 550 k-points) and 49 s (bands at 1,633 k-points) on 16 vCPUs (Intel Xeon).", "BoltzTraP2, band interpolation and Boltzmann transport, 4 runs (4 atoms, 4 bands): from 7 s (80 irreducible k-points) to 18 s (1,633 irreducible k-points) on 4 vCPUs (Intel Xeon), summing to 41 s.", "Together these used 27 vCPU-minutes."]}}